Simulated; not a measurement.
{"formula": "AgAuF4", "space_group": "Fddd", "property": "band gap under pressure", "method": {"name": "r²SCAN, from cells of slightly less and more volume with the shape and atoms relaxed, at 0 K", "program": "dft", "known_error": "In our tests of r²SCAN on nine mostly stiff crystals without moments, the gap's dE/d ln V was on average 1.0 eV from the measured one and its dE/dP 7 meV per GPa, though a soft crystal's error per GPa can be many times that."}, "notes": ["The slopes leave out spin–orbit coupling, which can change them.", "The remaining notes are on the crystal's structure and ground state.", "r²SCAN puts Cu's and Ag's filled d levels too high, so such a compound's gap is typically 1 to 2 eV too narrow, and can close."], "values": {"gap_slope_with_pressure_meV_per_GPa": -89.9, "gap_slope_with_log_volume_eV": 2.97, "least_direct_gap_slope_with_log_volume_eV": 3.4, "hydrostatic_bulk_modulus_GPa": 33.1}, "structure": {"origin_choice": 2, "cell": {"a": 7.063, "b": 9.338, "c": 10.94}, "sites": [["Ag", "8a", 0.125, 0.125, 0.125], ["Au", "8b", 0.125, 0.125, 0.625], ["F", "32h", 0.0781, 0.3621, 0.9954]], "relaxed_in": "r²SCAN", "starting_structure": "a calculated one from the Alexandria database"}, "ground_state": {"method": "r²SCAN", "program": "dft", "energy_above_hull_meV_per_atom": 41, "band_gap_eV": 1.61, "band_gap_with_spin_orbit_eV": 1.63, "magnetic_order": "none"}, "notes_on_the_results": {"notes": ["With 2% less and more volume (steps of 0.02 in ln V), and the shape and atoms relaxed, the pressure changes by +0.73 and −0.59 GPa, which is a bulk modulus of 33.1 GPa. Each 1% of volume changes a by 0.00%, b by 0.55% and c by 0.44%.", "The r²SCAN gap changes by −59 meV when squeezed and by +60 meV when stretched, so dE/d ln V is 2.97 eV and dE/dP is −89.9 meV per GPa.", "The least direct gap changes by −67 meV when squeezed and by +69 meV when stretched, so its dE/d ln V is 3.40 eV and its dE/dP is −102.9 meV per GPa.", "The remaining notes are on the crystal's structure and ground state.", "The crystal lies 41 meV per atom above another structure of this formula, a measured one (COD 4331391) in space group I4/mcm."]}, "run_times": {"this_property": ["r²SCAN relaxation in a fixed cell, 6 runs (12 atoms, 245 k-points): from 7 s (1 step) to 18 s (4 steps) on 16 vCPUs, summing to 71 s.", "r²SCAN single point with band energies, 3 runs (12 atoms, 4×4×4 k-mesh): from 11 s (bands at 49 k-points) to 17 s (bands at 50 k-points) on 4 vCPUs, summing to 43 s.", "Together these used 22 vCPU-minutes."]}}